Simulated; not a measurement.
{"property": "binding of a point defect to a dislocation", "host": "ZnS", "host_structure": "zinc-blende", "dislocation": "perfect screw dislocation", "burgers_vector": "1/2⟨110⟩, 3.81 Å long", "line": "⟨110⟩", "form": "shuffle set, in the middle of a six-membered ring (rings as seen along the line)", "defect": "Sn in place of Zn", "series": ["Substitutes for Zn, and its vacancy, at the perfect screw dislocation (shuffle set) in ZnS, by defect", "Sn in place of Zn at the dislocations of ZnS, by dislocation"], "definition": "The defect's energy in the perfect crystal less that at its best place found at the core, each over the same cell without it, so that a positive value means attraction. The defect is defined by the atoms added and removed, and may take any shape. The main value has the Fermi level at the middle of each method's own gap, and on each side the charge that HSE06 makes stable there, among those found. The cores' own bands keep their filling.", "cell": "A periodic cell of 576 atoms, 15.2 Å long along the line, has two straight dislocations of opposite sign. Each lies 19 Å from the nearest other, and the cell was strained to cancel its mean stress, except along the line. They were begun undissociated, and the cell is too small for widely split partials. One dislocation takes the defect.", "method": "Plane-wave PAW DFT in our DFT code, at 0 K, with no vibrations or spin–orbit coupling. Every run has a cutoff of 330 eV (the middle of its fade, and below the program's default for many elements) and Gaussian smearing of 0.01 eV. r²SCAN relaxed the structures, at its own lattice. The values in HSE06 and a dielectric-dependent r²SCAN hybrid (18.4% exact exchange, which is 1/ε∞ in r²SCAN) are single points on those. Each supercell's energy follows our DFT code's search for lower electronic states, magnetic ones included. The reference is a perfect supercell of 576 atoms with the same length along the line. Forces are under 0.02 eV/Å, at the k-point (¼, ¼, ¼). Charged cells have Kumagai and Oba's correction, with r²SCAN's static permittivity (a mean of 8.5), and the two cells are aligned by the potential at the atoms farthest from the cores. A charge counts only where our own test finds its carriers bound to the defect, and not spread through the cell or along a core. A carrier that only a hybrid's own relaxation would trap is missed.", "search": "At the core the learned potential PET-MAD made 58 relaxations, from unlike sites and from random leaps. At each charge of the main search another learned potential relaxed 37 starts. DFT relaxed 29 structures: the lowest of those and some sites picked for their strain or bonding, and at other charges its own lowest and some with a bond opened. The perfect crystal was searched likewise, with 9 in DFT.", "known_errors": "This kind of calculation missed its small check against measurements. In Si, r²SCAN binds neutral O 44% and neutral B 90% more strongly than measured, and neutral Au 53% more weakly, though measurements average over sites. A weaker check of sites, mostly against images of nitride alloys, passed with 9 of 10: in eight cases in GaN, AlN and diamond (four from one experiment) r²SCAN puts the solute on the observed side of the core, as its size alone would, and in GaN it picks the dislocation that gathers more Al, but not the one that gathers more Mg. Binding energies in other hosts, and the charge levels, are unchecked. In 15 repeats, a cell with 1.8 times the atoms changed r²SCAN's binding by 0.025 eV (3%) on average, and by up to 0.08 eV (20%) for a charged dopant in GaAs. In 5, a longer line changed it by 0.016 eV (1%) on average. In 29 random cases, two searches from different seeds, one twice as wide and neither with exchanges of atoms, gave main values within 0.05 eV in 25. For a vacancy and an interstitial in SiC they differed by 0.6 and 0.7 eV (19 and 66%). In 6 cases the energy at some charge differed by over 0.1 eV, so the other charges and the levels are less sure. On 67 bindings in 14 semiconductors, r²SCAN in VASP differed by 0.024 eV (2%) on average, and at most by 0.18 eV (43%), for Cu in InP. That leaves out five in which VASP ended in another spin state, and those in which it gave no value. In 58 tests of r²SCAN, PBEsol and RPBE on small cells, these settings gave forces within 0.5% of those at 600 eV with the default cores.", "charge": {"at_the_core": 0, "in_the_perfect_crystal": 1}, "binding_energy_eV": {"r²SCAN": 1.43, "HSE06": 1.31, "dielectric-dependent r²SCAN hybrid": 1.38}, "agreement": "All find attraction. They span 0.12 eV, or 9% of their mean size.", "by_charge": {"+2": {"r²SCAN at the core": "4 S at 2.38–2.51 Å, 0.0 μB", "r²SCAN in the perfect crystal": "4 S at 2.42 Å, 0.0 μB", "binding_eV": {"r²SCAN": 0.61, "HSE06": 0.44}}, "+1": {"r²SCAN at the core": "4 S at 2.43–2.75 Å, 1.0 μB", "r²SCAN in the perfect crystal": "4 S at 2.57 Å, 1.0 μB", "binding_eV": {"r²SCAN": 0.87, "HSE06": 0.82}}, "0": {"r²SCAN at the core": "4 S at 2.57–2.93 Å, 0.0 μB", "r²SCAN in the perfect crystal": "4 S at 2.68–2.71 Å, 0.0 μB", "binding_eV": {"r²SCAN": 1.43, "HSE06": 1.44}}, "−1": {"r²SCAN at the core": "4 S + 2 Zn at 2.71–3.04 Å, 1.0 μB, and metastable, as freeing carriers to a band gains 0.29 eV", "r²SCAN in the perfect crystal": "not calculated"}, "−2": {"r²SCAN at the core": "2 Zn + 3 S at 2.58–3.09 Å, 0.0 μB", "r²SCAN in the perfect crystal": "leaves electrons in a band"}, "−3": {"r²SCAN at the core": "2 Zn + 2 S at 2.54–2.81 Å, 1.0 μB, but not stable while the clean core is neutral, so the core itself may hold these carriers", "r²SCAN in the perfect crystal": "not calculated"}}, "charge_levels": {"about": "Transitions between the charges that count, in eV above the perfect crystal's valence edge, so with no shallow, hydrogen-like ones. HSE06 has only the charges that r²SCAN makes stable, or nearly so, in or near its gap, at the core or in the crystal. The core's are given only within the window in which the clean core stays neutral, as judged by the clean array's bands and by opening a bond to trap two carriers. Here it's narrowed by a deeper trap, which separate runs found by relaxing a guest's charged form without the guest.", "r²SCAN": {"crystal's_gap": 2.71, "in_the_perfect_crystal": {"+2/+1": 1.06, "+1/0": 1.36}, "window": [0.12, 2.52], "at_the_core": {"+2/0": 0.8}, "binding_eV_with_the_Fermi_level_at_the_window's_ends": [0.61, 1.43]}, "HSE06": {"crystal's_gap": 3.38, "in_the_perfect_crystal": {"+2/+1": 1.62, "+1/0": 1.82}, "window": [0.43, 3.19], "at_the_core": {"+2/0": 1.22, "0/−2": 3.1}, "binding_eV_with_the_Fermi_level_at_the_window's_ends": [0.44, 1.62]}}, "by_place": {"about": "r²SCAN's binding at each unlike place that it relaxed, with the charge 0 there and in the perfect crystal.", "columns": ["x from the core's middle (Å)", "y", "the clean site's volume (% over the crystal's)", "nearest atoms", "binding (eV)"], "rows": [[-2.0, -0.6, 0.5, "4 S at 2.57–2.93 Å", 1.43], [-0.1, 2.2, 0.8, "4 S at 2.56–2.95 Å", 1.42], [1.4, -0.5, 0.8, "5 S at 2.59–2.97 Å", 1.38], [-3.1, 2.0, -2.5, "4 S at 2.59–3.07 Å", 0.82], [3.2, 2.3, 0.7, "4 S at 2.63–2.80 Å", 0.72], [0.4, 2.3, 0.8, "4 S at 2.59–3.11 Å", 0.72], [-4.2, -3.8, 0.9, "4 S at 2.65–2.77 Å", 0.49], [10.1, -6.9, 0.0, "4 S at 2.68–2.71 Å", 0.09, "between the dislocations"]]}, "structures_in_r²SCAN": {"about": "Of the main states. Atoms are given in Å from the guest, with z along the line, and at the core y normal to {111}. The crystal's nearest neighbours are 2.33 Å apart. A Löwdin charge depends on its basis, and suits only a comparison of the two places.", "clean_core": {"period_ang": 3.81, "in_7.62_ang_of_line": {"rings_of_3_4_5_or_7_atoms": {}, "atoms_without_their_four_usual_neighbours": {}}, "shortest_and_longest_bonds_ang": {"Zn–S": [2.28, 2.53]}, "least_and_greatest_bond_angle_deg": [91, 132]}, "at_the_core": {"ang_from_the_core's_middle": 2.1, "clean_site's_Voronoi_volume_percent_over_the_crystal's": 0.5, "clean_site's_neighbours": {"S": 4}, "electron's_potential_energy_at_the_clean_site_over_the_far_atoms'_eV": -0.11, "nearest_atoms": "4 S at 2.57–2.93 Å", "ang_off_its_site": 0.38, "host_atoms_that_moved_over_0.3_bonds": 0, "Lowdin_charge_e": 0.36, "moment_added_to_the_cell_muB": 0.0, "atoms": ["Sn 0.00 0.00 0.00", "S 1.24 -0.99 -2.01", "S -2.32 -1.12 -0.55", "S -0.11 2.31 -1.34", "S 1.56 -1.24 2.15", "Zn -1.16 2.94 0.73", "S -0.03 2.06 2.65", "Zn -3.26 -0.26 1.39", "Zn 3.40 -0.32 -1.04", "Zn 0.13 -0.24 3.57", "S 3.23 1.92 -0.13", "Zn 1.26 -3.34 -1.76", "Zn 2.14 2.76 1.96", "S -3.32 2.06 0.94", "Zn -2.08 -3.43 -0.16", "Zn 2.12 2.83 -1.92", "S -2.07 -1.02 3.36", "Zn 0.01 -0.15 -4.13", "Zn -3.34 -0.22 -2.48"]}, "in_the_perfect_crystal": {"nearest_atoms": "4 S at 2.57 Å", "ang_off_its_site": 0.01, "host_atoms_that_moved_over_0.3_bonds": 0, "Lowdin_charge_e": 0.6, "moment_added_to_the_cell_muB": 1.0, "guest's_Hirshfeld_moment_muB": 0.22, "charge_correction_eV": 0.09, "atoms": ["Sn 0.00 0.00 0.00", "S 1.22 -0.86 2.09", "S 1.22 -0.86 -2.09", "S -2.42 -0.87 0.00", "S 0.01 2.57 0.00", "Zn -0.02 0.01 -3.90", "Zn -0.02 0.01 3.90", "Zn -3.38 0.01 -1.98", "Zn -1.14 3.18 -1.98", "Zn -3.38 0.01 1.98", "Zn -1.14 3.18 1.98", "Zn 2.30 3.18 0.00", "Zn -2.23 -3.23 0.00", "Zn 3.42 0.01 -1.93", "Zn 1.13 -3.23 -1.93", "Zn 3.42 0.01 1.93", "Zn 1.13 -3.23 1.93"]}}, "run_times": ["r²SCAN relaxation of the host alone in the dipole's cell, with a search for lower electronic states, in our DFT code (576 atoms): 40 s on one H100.", "a search of a defect's sites and shapes, with the learned potential PET-MAD, 2 runs (576 atoms): 235 to 401 s each on 16 vCPUs (AMD EPYC 9755).", "r²SCAN relaxation of the defect in the dipole's cell, with a search for lower electronic states, in our DFT code, 29 runs (576 atoms): 38 to 120 s each on one H100.", "relaxations with a learned potential, and not DFT, 10 runs (576 atoms): 3 to 14 s each on one shared H100.", "r²SCAN relaxation of the host after the guest has left, in the dipole's cell, with a search for lower electronic states, in our DFT code, 7 runs (576 atoms): 41 to 49 s each on one H100.", "HSE06 single point of the defect in the dipole's cell, with a search for lower electronic states, in our DFT code, 5 runs (576 atoms): 88 to 98 s each on one H100.", "HSE06 single point of the host alone in the dipole's cell, with a search for lower electronic states, in our DFT code (576 atoms): 89 s on one H100.", "r²SCAN relaxation of carriers that the clean core traps, in the dipole's cell, with a search for lower electronic states, in our DFT code, 2 runs (576 atoms): 45 to 57 s each on one H100.", "dielectric-dependent r²SCAN hybrid single point of the defect in the dipole's cell, with a search for lower electronic states, in our DFT code (576 atoms): 128 s on one H100.", "dielectric-dependent r²SCAN hybrid single point of the host alone in the dipole's cell, with a search for lower electronic states, in our DFT code (576 atoms): 123 s on one H100.", "r²SCAN relaxation of the host alone in the perfect supercell, with a search for lower electronic states, in our DFT code (576 atoms): 36 s on one H100.", "r²SCAN relaxation of the defect in the perfect supercell, with a search for lower electronic states, in our DFT code, 9 runs (576 atoms): 40 to 126 s each on one H100.", "HSE06 single point of the defect in the perfect supercell, with a search for lower electronic states, in our DFT code, 3 runs (576 atoms): 87 to 94 s each on one H100.", "HSE06 single point of the host alone in the perfect supercell, with a search for lower electronic states, in our DFT code (576 atoms): 92 s on one H100.", "dielectric-dependent r²SCAN hybrid single point of the defect in the perfect supercell, with a search for lower electronic states, in our DFT code (576 atoms): 130 s on one H100.", "dielectric-dependent r²SCAN hybrid single point of the host alone in the perfect supercell, with a search for lower electronic states, in our DFT code (576 atoms): 130 s on one H100."]}